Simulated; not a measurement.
{"formula": "AgAuSe2", "space_group": "C2/m", "property": "relaxed structure and formation energy", "method": {"name": "r²SCAN", "program": "dft", "known_error": "On compounds other than oxides and halides in our tests, it missed measured formation enthalpies by 0.06 eV per atom and volumes by 1.6% on average. Its competing phases and elements may have used one too. Put on one zero, their energies agreed within 0.13 meV per atom in nine of ten, but about one magnetic run in fifty ended in another state."}, "notes": ["A learned potential took the relaxation's first steps, and DFT finished it. No distortion of lower symmetry was looked for, except any that an order of spins or orbitals brings, so the crystal may be unstable against one.", "The values with spin–orbit coupling rest on a further run, with no atom moved. All the others leave it out.", "The hull is built from a list of measured and predicted phases of these elements, in the same method. Most of those were relaxed by a learned potential and then loosely by DFT, which in a few left the potential's cell as it was.", "In our tests the cohesive energies of 22 transition metals missed by 0.4 eV per atom on average, and a compound carries its elements' errors in proportion.", "The states at the Fermi level are averaged over about 0.1 eV.", "The formation energy is relative to fcc Ag, fcc Au and trigonal Se.", "r²SCAN puts Cu's and Ag's filled d levels too high, so such a compound's gap is typically 0.6 to 1.1 eV too narrow, and can close."], "values": {"formation_energy_eV_per_atom": -0.136, "energy_above_hull_meV_per_atom": 0, "cohesive_energy_eV_per_atom": 2.97, "band_gap_eV": 0.0, "states_at_fermi_level_per_eV_per_atom": 0.14, "unenhanced_sommerfeld_coefficient_mJ_per_K2_per_mol_of_atoms": 0.32, "density_g_per_cm3": 8.28, "volume_Å3_per_atom": 23.2, "magnetic_order": "none", "formation_energy_with_spin_orbit_eV_per_atom": -0.139, "band_gap_with_spin_orbit_eV": 0.0, "states_at_fermi_level_with_spin_orbit_per_eV_per_atom": 0.13, "dimensions_of_bonding": 3, "is_polar": false, "nearest_neighbours_Å": {"Au–Se": 2.51, "Ag–Se": 2.56}, "neighbours": {"Ag": "6 Se (2 at 2.56 and 4 at 3.15 Å, the nearest two 180° apart)", "Au": "4 Se at 2.51 Å [AuSe₄ square, angles 84 to 96°]", "Se": "2 Au at 2.51 Å and 3 Ag (1 at 2.56 and 2 at 3.15 Å)"}, "shortest_distances_of_other_pairs_Å": {"Ag–Ag": 3.72, "Au–Au": 3.72, "Ag–Au": 3.86}, "lowest_mixture_of_other_formulas": [{"formula": "AgAuSe4", "space_group": "P2_1/m", "share_of_atoms": 0.375, "formation_energy_eV_per_atom": -0.106, "structure_is_by_analogy": true}, {"formula": "Ag3AuSe2", "space_group": "I4_132", "share_of_atoms": 0.375, "formation_energy_eV_per_atom": -0.148, "structure_is_from": "the Materials Project"}, {"formula": "AuSe", "space_group": "C2/m", "share_of_atoms": 0.25, "formation_energy_eV_per_atom": -0.132, "structure_is_from": "the Materials Project"}], "energy_above_that_mixture_meV_per_atom": -7}, "structure": {"cell": {"a": 8.01, "b": 3.721, "c": 6.772, "beta": 113.12}, "sites": [["Ag", "2a", 0, 0, 0], ["Au", "2d", 0, 0.5, 0.5], ["Se", "4i", 0.167, 0, 0.7467]], "relaxed_in": "r²SCAN", "before_relaxation": {"source": "a calculated one from the Alexandria database", "space_group": "C2/m", "cell": {"a": 8.166, "b": 3.774, "c": 6.799, "beta": 113.72}, "sites": [["Ag", "2a", 0, 0, 0], ["Au", "2d", 0, 0.5, 0.5], ["Se", "4i", 0.1664, 0, 0.7495]]}}, "notes_on_the_results": {"notes": ["Through its 6 Se, Ag shares edges with 6 Ag and 2 Au, and corners with 8 Au. Through its 4 Se, Au shares edges with 2 Ag and 2 Au, and corners with 8 Ag.", "The strongest bonds, judged by their lengths, form a three-dimensional network, which would be layers without the Ag–Se bonds of 3.15 Å or more.", "An estimate puts this formula's other structure higher. It rests on a stored DFT result in the DFT code's r²SCAN+rVV10, shifted by a fit to the scale of the DFT code's r²SCAN. Only the shift depends on a structure that a learned potential relaxed. The nearest is in space group Pccm, and is estimated to lie about 215 meV per atom higher.", "The relaxed crystal is itself among the listed phases, one from Alexandria.", "No lower state came from starting with parallel spins.", "It has no gap, as the valence and conduction bands overlap, by at least 0.45 eV.", "With spin–orbit coupling it has no gap, as the valence and conduction bands overlap by at least 0.42 eV. Without it there is none, as they overlap by at least 0.45 eV. The two overlaps come from different k-points, so a change in them needn't all be the coupling's."]}, "run_times": {"relaxation_and_ground_state": ["The learned potential PET-MAD, first guess at the structure, which DFT may not use (4 atoms): 14 s on 4 vCPUs (AMD EPYC).", "r²SCAN single point, 4 runs (4 atoms): from 9 s (400 k-points, light settings) to 18 s (400 k-points, spin-polarised, light settings) on 4 vCPUs (AMD EPYC), summing to 50 s.", "r²SCAN relaxation (4 atoms, 400 k-points, 8 steps): 28 s on 4 vCPUs (AMD EPYC).", "r²SCAN relaxation (4 atoms, 2,268 k-points, 6 steps): 34 s on 16 vCPUs (AMD EPYC).", "r²SCAN single point with band energies, 2 runs (4 atoms, 480 k-points): 9 s (bands at 636 k-points) and 19 s (bands at 2,271 k-points) on 16 vCPUs (AMD EPYC).", "r²SCAN single point with band energies (4 atoms, 480 k-points, bands at 19 k-points): 11 s on 4 vCPUs (AMD EPYC).", "r²SCAN single point with density of states (4 atoms, 1,536 k-points): 16 s on 16 vCPUs (AMD EPYC).", "r²SCAN+SOC single point with density of states (4 atoms, 1,536 k-points): 41 s on 16 vCPUs (AMD EPYC).", "r²SCAN+SOC single point with band energies (4 atoms, 1,536 k-points, bands at 14 k-points): 28 s on 16 vCPUs (AMD EPYC).", "Together these used 46 vCPU-minutes."]}}